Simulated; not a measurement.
{"formula": "BaHgCdBr6", "space_group": "P312", "property": "spin–orbit splittings at the band edges", "method": {"name": "r²SCAN with spin–orbit coupling", "program": "dft", "known_error": "In our tests on 11 semiconductors with no atom heavier than tellurium, r²SCAN's split-off energies were typically 5% under the measured ones (in Carrier and Wei, arXiv:cond-mat/0403409), while its gaps are usually too narrow, and its spin splittings have had only one test against measurement (Sakano et al., arXiv:1205.3005)."}, "notes": ["The bands, and so the gap, were made self-consistent with spin–orbit coupling, with no atom moved.", "Coordinates of k are in the reciprocal axes of the conventional cell.", "The remaining notes are on the crystal's structure and ground state.", "The gap of a halide in r²SCAN+rVV10 is typically 25 to 35% too narrow, by our tests."], "structure": {"cell": {"a": 7.17, "c": 6.877}, "sites": [["Ba", "1a", 0, 0, 0], ["Hg", "1d", "1/3", "2/3", 0.5], ["Cd", "1f", "2/3", "1/3", 0.5], ["Br", "6l", 0.3709, 0.0041, 0.265]], "relaxed_in": "r²SCAN+rVV10", "starting_structure": "a calculated one from the Alexandria database"}, "values": {"r²SCAN_gap_without_the_coupling_eV": 2.67, "r²SCAN_gap_with_the_coupling_eV": 2.6, "valence_top_at": "near k = (0, 0, 0.42)", "conduction_bottom_at": "Γ", "valence_spin_splitting_meV": 29, "valence_spin_splitting_coefficient_α_eV_Å": 0.2, "conduction_spin_splitting_meV": 0, "conduction_spin_splitting_coefficient_α_eV_Å": "under 0.05"}, "ground_state": {"method": "r²SCAN+rVV10", "program": "dft", "energy_above_hull_meV_per_atom": 73, "magnetic_order": "none"}, "notes_on_the_results": {"notes": ["Without the coupling, neither edge is a threefold level that lies clear of the other bands, so no split-off energy is given.", "Spins at the valence edge: the band's two branches lie 29 meV apart. The edge lies 0.076 Å⁻¹ from A, where time reversal makes them meet, and 8.7 meV higher than the band there. Near A they part by 2αk, with a linear coefficient α of 0.20 eV Å along [0 0 1] and next to nothing across it. The spins keep mostly to one axis, along [0 0 1]. Their component along it makes up 100% of their squared length, with each direction of k weighted by its splitting squared. Rashba's pattern makes up 0% of the spins' squared length, with the same weights.", "Spins at the conduction edge: the band's two branches lie within 1 meV of each other. Near Γ they have no splitting that is linear in k, or one with a coefficient under 0.05 eV Å. The fit gives about 0.018, which is too small to be resolved here."]}, "run_times": {"this_property": ["r²SCAN single point, 2 runs (9 atoms): 16 s (4×4×4 k-mesh) and 21 s (150 k-points) on 4 vCPUs (Intel Xeon).", "r²SCAN single point with band energies, 2 runs (9 atoms, 4×4×4 k-mesh): 27 s (bands at 15 k-points) and 39 s (bands at 35 k-points) on 4 vCPUs (Intel Xeon).", "r²SCAN+SOC single point with band energies (9 atoms, 4×4×4 k-mesh, with a search for the band edges over many further k-points): 33 s on 16 vCPUs (Intel Xeon).", "Together these used 16 vCPU-minutes."]}}